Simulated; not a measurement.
{"film": "amorphous In–Ga–Zn oxide (In:Ga:Zn = 1:2:1)", "defect": "one added H", "method": "Plane-wave PAW DFT in VASP 6.6.1, with the potentials In_d, Ga_d_GW, Zn, O and H, at 450 eV, in a periodic amorphous cell of about 72 metal atoms, made self-consistent at the one k-point (¼, ¼, ¼). Each run begins with a rough one in PBEsol, which in a charged cell gives a BRMIX warning, as it starts from neutral atoms. Every run is a single point at a structure that r²SCAN relaxed in our DFT code, in a cell that a learned potential had quenched. A defect's structure is a minimum from a search about one site. It needn't be the lowest there, nor its charge the stable one. The cell has one defect for about 100 O, and a uniform background cancels any charge. Its O are matched to the perfect film's by the least movement, which also names any vacant site, and a distance from the defect is from the nearest of that site and its H. r²SCAN and LAK are meta-GGAs, and HSE06 is a screened hybrid. A quadrupole coupling, as NMR sees it, is C_Q = eQV_zz/h, where V_zz is the largest principal value in size of the electric field gradient at the nucleus, with the atoms at rest and no spin. η is that tensor's asymmetry, from 0 to 1, and near 1 the sign of C_Q means little. Q is 2.85783 for ²H, −25.58 for ¹⁷O, 772 for ¹¹⁵In, 107 for ⁷¹Ga and 122 for ⁶⁷Zn, in mb (Pyykkö, Mol. Phys. 116, 1328, 2018), the last good to 8%. The cores are frozen, so their polarisation is left out. The atoms described are any H, any hydroxyl's O, the nearest metal to any H on metal and, where electrons are trapped, the nearby metal or pair of metals whose spheres gain most s electrons in r²SCAN. Beside an H, those must also match the metals that hold the electrons in our DFT code. If that leaves no O or no metal, the most changed one is added, which is that within 4 Å whose 1s level the defect moves most, up or down. In, Ga and Zn count as bonded to O within 2.65, 2.35 and 2.5 Å, and to H within 2.45, 2.2 and 2.25, and H to O within 1.3.", "film's_making": "The film is modelled by 8 cubic, periodic and stoichiometric cells of 171 atoms, with no surface and no hydrogen of their own. A learned potential cooled each from a melt, at 10 K/ps from 1,900 to 700 K, at no pressure. r²SCAN relaxed the cells to zero pressure, though a cube keeps a shear stress of about 1 GPa, and aged them: it put a vacancy (neutral, and +2) or a proton at each O, or a hydride beside each metal atom, relaxed, undid that and relaxed again, and kept any form that was over 0.04 eV lower with no O–O or metal–metal bond. A wider search can still find lower ones. A sputtered or ALD film isn't made so, and its structure may differ.", "known_errors": "Against PySCF's r²SCAN with all electrons in 11 small molecules, the gradients at In, Ga and Zn were on average 10 to 12% too small with the usual potentials, and 2 to 4% with semicore ones, which free the next s and p shells. With either they were about 4% too small at O, and 3% too large at H. In four cells of amorphous InGaZnO₄, semicore potentials raised In's by 10%, Ga's by 9% and Zn's by 4%. No value here is corrected for that. In five defects' cells with the usual potentials, a cutoff of 600 eV or four k-points moved an element's in r²SCAN by under 1% on average. No larger cell was tried, and no second code has repeated a film.", "lab_check": "Against seven measured couplings of Zn, Ga and O in crystalline oxides and hydroxides, r²SCAN's median miss was 20%, which misses our bar of 15%, LAK's 20% and HSE06's 18%. r²SCAN's were 20 to 26% too small at three Ga, 43% at the one Zn, and up to 17% too large at three O. With semicore potentials, which we tried afterwards, its median miss was 18%. We found none at In or H, or in a film.", "series": "Quadrupole couplings: added H atoms in amorphous In–Ga–Zn oxide (In:Ga:Zn = 1:2:1)", "cell": {"name": "cell 5, site 161", "atoms_with_no_defect": "In18 Ga36 Zn18 O99", "side_Å": 13.03, "film's_density_g/cm³": 5.66}, "charge": "+1", "hydrogen_is": "a hydroxyl", "atoms_within_4_Å_of_the_defect_or_described_below,_by_their_numbers_in_this_cell,_xyz_in_Å": "H 171: 0.00 0.00 0.00; O 153: 0.03 -0.75 -0.62; Ga 31: 1.46 -1.92 -0.20; O 103: -1.73 1.70 0.63; Ga 53: -1.69 -1.42 -1.23; Zn 55: -1.27 2.06 -1.54; O 77: 2.81 -0.84 0.28; O 125: -2.51 0.36 -1.55; O 149: 0.87 1.62 2.35; O 148: -0.72 -0.93 2.77; O 130: -2.74 -1.40 0.35; In 13: -1.19 1.14 2.68; Ga 52: -3.12 0.47 0.36; O 82: 0.91 -2.97 1.25; O 85: -1.06 -3.34 -0.84; Ga 27: 0.66 -2.09 2.87; O 117: 0.28 2.64 -2.60; O 161: 1.74 -2.87 -1.70; Zn 70: -2.46 -1.77 2.38; O 159: -1.56 -1.89 -3.00; O 169: -3.11 0.20 2.39; O 112: 3.00 1.64 -1.96", "nuclei": [{"nucleus": "²H of atom 171", "is": "a hydroxyl's H", "neighbours_(and_how_many_O_each_metal_has)": "nearest O at 0.967 and 2.51 Å; its O has Ga at 1.90 Å (4 O), Ga at 1.95 Å (5 O)", "C_Q_MHz": {"r²SCAN": 0.295, "LAK": 0.295, "HSE06": 0.296}, "η": {"r²SCAN": 0.08, "LAK": 0.08, "HSE06": 0.07}}, {"nucleus": "¹⁷O of atom 153", "is": "a hydroxyl's O", "neighbours_(and_how_many_O_each_metal_has)": "Ga at 1.90 Å (4 O), Ga at 1.95 Å (5 O); H at 0.967 Å", "from_the_defect_Å": 0.97, "in_the_perfect_film": "Ga at 1.84 Å (4 O), Ga at 1.88 Å (5 O), Zn at 2.03 Å (4 O)", "moved_from_there_Å": 0.33, "in_the_perfect_film_in_r²SCAN": {"C_Q_MHz": 5.15, "η": 0.55}, "C_Q_MHz": {"r²SCAN": 7.31, "LAK": -7.2, "HSE06": 7.45}, "η": {"r²SCAN": 0.93, "LAK": 0.96, "HSE06": 0.9}}, {"nucleus": "⁷¹Ga of atom 31", "is": "the most changed metal within 4 Å", "neighbours": "O at 1.79, 1.80, 1.88 and 1.90 Å; nearest metal Ga at 3.12 Å", "from_the_defect_Å": 2.42, "in_the_perfect_film": "O at 1.81, 1.83, 1.84 and 1.91 Å; nearest metal Ga at 3.12 Å", "moved_from_there_Å": 0.34, "in_the_perfect_film_in_r²SCAN": {"C_Q_MHz": 12.0, "η": 0.3}, "C_Q_MHz": {"r²SCAN": 14.6, "LAK": 14.8, "HSE06": 15.2}, "η": {"r²SCAN": 0.84, "LAK": 0.85, "HSE06": 0.86}}], "other_atoms_within_4_Å": {"columns": "the atom (and its neighbours), its distance from the defect in Å, C_Q in MHz in the perfect film in r²SCAN, the same here in r²SCAN, LAK and HSE06, and η here in r²SCAN", "rows": ["O 103 (InGa2Zn) 2.51 2.36 -2.21 -2.07 -2.30 0.70", "Ga 53 (5 O) 2.53 -15.7 -24.1 -24.5 -25.2 0.66", "Zn 55 (5 O, was 4 O) 2.87 -20.9 16.0 16.2 16.4 0.81", "O 77 (InGaZn) 2.95 5.31 5.26 4.69 5.52 0.91", "O 125 (InGa2Zn) 2.98 -1.61 -1.29 -1.22 -1.40 0.97", "O 149 (In3) 2.99 4.59 4.30 -4.05 -4.50 0.99", "O 148 (InGaZn) 3.01 3.97 4.01 3.62 4.26 0.74", "O 130 (Ga3Zn) 3.10 -2.13 -2.37 -2.28 -2.43 0.23", "In 13 (6 O) 3.14 177 127 125 136 0.50", "Ga 52 (5 O) 3.17 -20.5 -21.4 -21.6 -22.6 0.28", "O 82 (Ga3) 3.35 4.31 3.99 3.67 4.16 0.60", "O 85 (InGa2, was In2Ga2) 3.60 3.29 3.64 3.39 3.80 0.88", "Ga 27 (4 O) 3.61 6.5 -7.1 -7.2 -7.6 0.64", "O 117 (InGaZn) 3.72 6.38 6.16 5.71 6.36 0.58", "O 161 (InGa2) 3.76 5.55 5.49 5.10 5.71 0.47", "Zn 70 (5 O) 3.85 14.0 -13.1 -13.4 -13.4 0.69", "O 159 (InGaZn) 3.88 4.69 5.17 4.80 5.37 0.48", "O 169 (InGa2Zn) 3.93 -2.35 -2.11 -1.96 -2.26 0.43", "O 112 (InGaZn) 3.94 5.26 5.34 4.93 5.58 0.91"]}, "run_times": ["r²SCAN ground state, with core levels and field gradients, in VASP, 2 runs (171 to 172 atoms): 551 to 960 s each on 16 vCPUs (AMD EPYC, Intel Xeon).", "LAK ground state, with core levels and field gradients, in VASP (172 atoms): 860 s on 16 vCPUs (AMD EPYC).", "HSE06 ground state, with core levels and field gradients, in VASP (172 atoms): 3,760 s on 16 vCPUs (AMD EPYC)."]}